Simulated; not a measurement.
{"material": "amorphous SiO₂/largely crystalline HfO₂ with an oxide layer of 50% In and 50% Sr", "family": "dipole layers between amorphous silica and largely crystalline hafnia", "design": {"dopant": "Sr", "codopant": "In", "share": 50}, "added_cations_1e14_per_cm2": {"In": 3.63, "Sr": 3.63}, "method": "Learned potentials made this structure. NEP89 quenched the two films, and PET-MAD relaxed them, and then, with every mass set to 25 u, melted the middle of the stack at 5000 K, held it at 3200 K for 4.5 ps, cooled it to 1400 K in 9 ps and then to 100 K, and relaxed it. r²SCAN at 500 eV (PAW, Γ point, dipole correction) then relaxed it for up to 12 steps, towards 0.12 eV/Å. Atoms tagged 0 stayed where the potentials put them, and those tagged 2 moved as one body. The undoped stacks' and crystalline oxides' values were calculated beforehand in the DFT code, with the same PAW files. A threshold shift is the vacuum step of a blank, which is the same stack with a layer of HfO₂, less this stack's.", "check_against_measurements": "This method missed its check: for six elements, differences between mean shifts were 0.32 V off, where 0.25 was allowed and predicting no change gives 0.44. That supports a large change's direction, and not its size. The other quantities are unchecked. No measured shift was compared for In. Measured with Sr alone, in other stacks: the most negative of five caps of unknown dose (Kirsch et al., Applied Physics Letters, 2008), whose shifts were 0.25 to 0.6 V in size (Sivasubramani et al., VLSI Symposium 2007).", "limits": "There is no silicon channel, gate metal or fixed charge, and the layer was put at the interface by hand. The potentials have no explicit long-range electrostatics. PET-MAD's energies favour large dipoles more than r²SCAN's do, so it probably exaggerates differences between layers. The slab's free faces can set its gap. The melt's height is fixed by an assumed volume for each oxide, which the added thickness mostly repeats.", "note": "This is one small glass. Its step scatters from glass to glass by 0.6 to 1.2 V, depending on the layer, so only the mean of many is a prediction. A state's shares are as the DFT code divides it among the atoms, and another division would give other shares.", "zero_of_the_shifts": "The blank only adds HfO₂ to HfO₂, which should shift nothing, yet its vacuum step lies 0.26 ± 0.05 V from that of the stack with no layer, for an unknown cause. So the zero of these shifts is unsure by about that much, and those from the blank were mostly more negative than the measured ones.", "threshold_shift_of_all_cells_V": {"mean": -0.814, "standard_error": 0.07, "cells": 127, "mean_from_the_stack_with_no_layer": -0.549}, "left_out_of_the_mean_because": "the gap was under 0.2 eV", "r2SCAN": {"vacuum_step_hafnia_less_silica_eV": 1.038, "slab_gap_eV": 0.104, "highest_filled_state_shares": {"Si": 0.01, "O": 0.86, "Hf": 0.03, "In": 0.07, "Sr": 0.02}, "lowest_empty_state_shares": {"Si": 0.04, "O": 0.54, "Hf": 0.01, "In": 0.41, "Sr": 0.01}, "threshold_shift_V": -2.955, "largest_force_left_eV_per_angstrom": 0.107, "dopants": {"In": {"effective_coordination_number": 4.47, "oxygen_bond_angstrom": 2.127, "share_of_its_oxygens_on_Si": 0.67, "share_of_its_oxygens_on_Hf": 0.4}, "Sr": {"effective_coordination_number": 5.38, "oxygen_bond_angstrom": 2.511, "share_of_its_oxygens_on_Si": 0.68, "share_of_its_oxygens_on_Hf": 0.47}}, "Si_O_Si_bridges": 39, "oxygens_on_one_Si": 18, "O_O_bonds": 0}, "structure_from_the_learned_potentials": {"cell_angstrom": [10.5, 10.5, 29.0], "elements": "Si Si O O Si O Si O O O O O Si O O O Si O O O O Si O O Si O O O O O Si O O O O O O Si O O Si O O O Si O O O O O O Si O Si O O O Si O Si Si O Si Si Si Si Si O Si O Si O O O O Hf O Hf O O Hf O O Hf Hf Hf O Hf Hf O Hf O O O O O O O O Hf Hf O O O Hf Hf O Hf O O O O O Hf O O Hf Hf O O O Hf O O O O O Hf O O O Hf Hf O O O O Hf Hf Hf O O O O In Sr O O In O O O O O In O Sr In O O Sr Sr", "tags": "111011001010100101001111001110011000111011100111001000000111101000000110222122221111121121111222212122212212221121122211112111211122212211212121111111111111111111", "positions_angstrom": [[0.037, 8.912, 10.507], [2.506, 4.403, 10.403], [9.628, 7.678, 9.868], [8.092, 8.083, 7.703], [0.288, 3.009, 9.025], [0.216, 8.486, 12.005], [3.524, 4.917, 7.729], [3.116, 3.634, 6.784], [1.423, 9.384, 9.728], [4.098, 6.416, 5.237], [3.569, 0.389, 10.648], [0.769, 2.7, 5.808], [3.843, 6.991, 11.321], [2.774, 8.664, 6.207], [2.64, 6.227, 7.37], [7.734, 1.553, 9.582], [5.498, 5.743, 5.869], [3.687, 4.673, 9.268], [1.29, 6.825, 5.281], [4.812, 10.078, 5.801], [5.72, 10.063, 13.229], [3.463, 3.651, 14.958], [2.688, 5.779, 11.253], [3.754, 7.584, 12.808], [6.309, 0.128, 5.995], [5.06, 5.32, 7.376], [9.258, 0.47, 16.385], [8.034, 8.495, 15.341], [5.626, 7.701, 15.971], [6.863, 2.955, 7.438], [2.055, 2.389, 6.764], [5.182, 2.075, 9.285], [3.2, 4.168, 16.517], [10.346, 6.828, 7.622], [1.585, 2.335, 8.322], [8.13, 5.674, 8.716], [8.342, 3.612, 12.889], [8.967, 1.144, 10.557], [7.37, 5.676, 15.269], [6.619, 6.899, 5.813], [10.387, 0.602, 15.19], [9.459, 10.136, 10.263], [7.428, 1.522, 14.421], [3.594, 10.123, 8.236], [2.75, 7.057, 5.976], [5.246, 2.206, 11.926], [3.001, 2.949, 10.886], [8.596, 1.116, 12.124], [6.418, 1.572, 5.236], [9.166, 7.465, 5.381], [10.161, 2.189, 10.236], [3.431, 10.082, 6.63], [10.021, 4.987, 5.871], [7.791, 7.989, 6.096], [2.642, 0.963, 6.266], [6.151, 4.342, 5.262], [6.517, 0.387, 7.58], [1.761, 4.982, 16.083], [3.672, 8.189, 10.197], [3.042, 9.646, 9.727], [4.283, 1.879, 10.708], [9.66, 3.036, 7.791], [7.026, 7.216, 15.176], [9.029, 7.041, 8.542], [10.364, 6.546, 6.011], [6.956, 3.012, 5.805], [6.589, 1.735, 8.466], [8.534, 3.008, 5.409], [9.867, 3.431, 6.216], [1.013, 4.339, 9.711], [8.608, 2.179, 13.455], [7.341, 9.453, 5.542], [5.947, 7.414, 23.758], [8.34, 9.162, 21.751], [3.14, 0.413, 23.706], [4.831, 8.692, 14.229], [5.618, 2.163, 21.947], [9.757, 0.41, 22.236], [5.947, 0.414, 23.758], [3.09, 9.164, 21.749], [0.29, 7.434, 18.314], [7.213, 6.236, 17.848], [1.982, 4.196, 19.189], [3.027, 2.322, 19.557], [0.161, 3.694, 18.466], [7.091, 9.162, 23.336], [1.914, 7.139, 19.442], [7.906, 2.236, 19.579], [4.505, 7.413, 22.232], [4.504, 5.912, 18.052], [2.994, 8.986, 19.621], [5.303, 0.225, 15.84], [1.392, 6.52, 16.489], [5.618, 5.662, 21.946], [3.089, 2.164, 21.749], [0.698, 0.41, 23.762], [3.089, 5.666, 21.749], [3.84, 1.619, 17.853], [8.388, 3.914, 23.71], [8.168, 5.735, 19.553], [1.843, 5.66, 23.336], [5.947, 3.914, 23.76], [0.368, 9.162, 21.948], [5.311, 6.246, 11.001], [7.092, 5.662, 23.337], [1.843, 2.161, 23.336], [9.323, 2.23, 18.162], [7.092, 2.162, 23.337], [0.697, 3.911, 23.764], [3.138, 3.913, 23.704], [6.979, 7.527, 19.908], [4.352, 7.457, 20.117], [8.339, 2.164, 21.752], [5.717, 7.499, 18.212], [1.428, 9.474, 18.497], [3.139, 7.414, 23.708], [9.755, 7.411, 22.237], [4.506, 3.914, 22.232], [4.01, 0.418, 20.09], [9.506, 3.897, 20.17], [7.074, 4.03, 19.421], [3.356, 5.618, 19.595], [0.367, 5.661, 21.95], [6.841, 0.424, 19.999], [3.078, 9.306, 14.945], [9.594, 7.479, 20.091], [0.367, 2.161, 21.951], [5.471, 0.395, 18.46], [4.3, 3.847, 20.13], [1.202, 1.806, 19.003], [0.699, 7.411, 23.761], [1.844, 9.16, 23.335], [9.755, 3.911, 22.237], [9.486, 8.984, 18.07], [8.388, 7.413, 23.711], [8.389, 0.412, 23.709], [9.856, 5.644, 18.309], [8.135, 9.182, 19.649], [4.507, 0.414, 22.233], [10.445, 0.391, 18.142], [5.618, 9.164, 21.946], [9.486, 0.329, 20.019], [8.339, 5.665, 21.751], [6.496, 7.444, 13.599], [5.352, 1.52, 13.895], [6.524, 4.991, 13.128], [1.101, 0.807, 16.296], [10.012, 1.885, 14.248], [7.347, 10.403, 16.077], [4.26, 9.157, 18.109], [2.255, 4.736, 14.464], [0.599, 3.987, 16.543], [3.285, 2.046, 14.651], [10.437, 9.778, 14.335], [6.222, 5.569, 9.346], [6.838, 9.376, 17.961], [6.111, 4.225, 17.004], [3.149, 0.499, 16.137], [6.712, 1.823, 17.842], [5.02, 3.817, 14.559], [1.366, 7.899, 14.068], [8.393, 9.203, 12.995]]}, "structure_after_r2SCAN": {"cell_angstrom": [10.5, 10.5, 29.0], "elements": "Si Si O O Si O Si O O O O O Si O O O Si O O O O Si O O Si O O O O O Si O O O O O O Si O O Si O O O Si O O O O O O Si O Si O O O Si O Si Si O Si Si Si Si Si O Si O Si O O O O Hf O Hf O O Hf O O Hf Hf Hf O Hf Hf O Hf O O O O O O O O Hf Hf O O O Hf Hf O Hf O O O O O Hf O O Hf Hf O O O Hf O O O O O Hf O O O Hf Hf O O O O Hf Hf Hf O O O O In Sr O O In O O O O O In O Sr In O O Sr Sr", "tags": "111011001010100101001111001110011000111011100111001000000111101000000110222122221111121121111222212122212212221121122211112111211122212211212121111111111111111111", "positions_angstrom": [[0.033, 8.936, 10.481], [2.508, 4.426, 10.409], [9.631, 7.692, 9.856], [8.092, 8.083, 7.703], [0.297, 3.027, 9.023], [0.214, 8.529, 11.98], [3.524, 4.917, 7.729], [3.116, 3.634, 6.784], [1.415, 9.41, 9.696], [4.098, 6.416, 5.237], [3.551, 0.411, 10.634], [0.769, 2.7, 5.808], [3.853, 7.025, 11.315], [2.774, 8.664, 6.207], [2.64, 6.227, 7.37], [7.743, 1.575, 9.564], [5.498, 5.743, 5.869], [3.686, 4.675, 9.263], [1.29, 6.825, 5.281], [4.812, 10.078, 5.801], [5.758, 10.134, 13.133], [3.511, 3.725, 14.886], [2.705, 5.808, 11.236], [3.782, 7.63, 12.792], [6.309, 0.128, 5.995], [5.06, 5.32, 7.376], [9.303, 0.638, 16.294], [8.082, 8.592, 15.329], [5.652, 7.819, 15.924], [6.863, 2.955, 7.438], [2.055, 2.389, 6.764], [5.171, 2.077, 9.252], [3.26, 4.277, 16.436], [10.346, 6.828, 7.622], [1.585, 2.335, 8.322], [8.13, 5.674, 8.716], [8.365, 3.675, 12.772], [8.979, 1.16, 10.53], [7.409, 5.776, 15.266], [6.619, 6.899, 5.813], [10.441, 0.742, 15.11], [9.453, 10.156, 10.206], [7.478, 1.613, 14.354], [3.594, 10.123, 8.236], [2.75, 7.057, 5.976], [5.265, 2.235, 11.876], [2.996, 2.964, 10.871], [8.623, 1.151, 12.091], [6.418, 1.572, 5.236], [9.166, 7.465, 5.381], [10.178, 2.201, 10.225], [3.431, 10.082, 6.63], [10.021, 4.987, 5.871], [7.791, 7.989, 6.096], [2.642, 0.963, 6.266], [6.151, 4.342, 5.262], [6.517, 0.387, 7.58], [1.824, 5.089, 15.982], [3.66, 8.213, 10.185], [3.031, 9.663, 9.724], [4.278, 1.893, 10.69], [9.66, 3.036, 7.791], [7.062, 7.328, 15.174], [9.029, 7.041, 8.542], [10.364, 6.546, 6.011], [6.956, 3.012, 5.805], [6.589, 1.735, 8.466], [8.534, 3.008, 5.409], [9.867, 3.431, 6.216], [1.025, 4.36, 9.69], [8.648, 2.26, 13.385], [7.341, 9.453, 5.542], [5.968, 7.594, 23.676], [8.36, 9.343, 21.668], [3.16, 0.593, 23.623], [4.866, 8.8, 14.178], [5.638, 2.344, 21.865], [9.777, 0.59, 22.154], [5.967, 0.594, 23.676], [3.11, 9.345, 21.666], [0.313, 7.616, 18.246], [7.244, 6.42, 17.744], [2.012, 4.372, 19.085], [3.055, 2.495, 19.482], [0.193, 3.871, 18.37], [7.111, 9.343, 23.253], [1.94, 7.32, 19.355], [7.958, 2.405, 19.509], [4.526, 7.594, 22.149], [4.523, 6.072, 17.98], [3.013, 9.162, 19.549], [5.356, 0.302, 15.724], [1.481, 6.636, 16.372], [5.638, 5.843, 21.864], [3.11, 2.345, 21.667], [0.718, 0.59, 23.679], [3.11, 5.847, 21.667], [3.895, 1.786, 17.778], [8.408, 4.095, 23.628], [8.217, 5.893, 19.474], [1.863, 5.841, 23.254], [5.967, 4.095, 23.678], [0.388, 9.342, 21.866], [5.327, 6.309, 10.98], [7.112, 5.843, 23.254], [1.863, 2.341, 23.254], [9.358, 2.399, 18.078], [7.112, 2.343, 23.254], [0.718, 4.092, 23.682], [3.158, 4.093, 23.622], [7.011, 7.672, 19.814], [4.38, 7.644, 20.018], [8.359, 2.345, 21.67], [5.711, 7.667, 18.162], [1.462, 9.645, 18.409], [3.159, 7.594, 23.625], [9.775, 7.591, 22.154], [4.526, 4.095, 22.15], [4.034, 0.591, 20.01], [9.531, 4.082, 20.074], [7.109, 4.2, 19.333], [3.366, 5.788, 19.527], [0.387, 5.842, 21.867], [6.874, 0.592, 19.943], [3.118, 9.442, 14.85], [9.626, 7.657, 19.999], [0.387, 2.342, 21.869], [5.51, 0.565, 18.426], [4.323, 4.023, 20.035], [1.236, 1.985, 18.916], [0.719, 7.591, 23.679], [1.864, 9.34, 23.253], [9.775, 4.091, 22.155], [9.511, 9.166, 17.99], [8.408, 7.594, 23.629], [8.409, 0.592, 23.627], [9.892, 5.824, 18.214], [8.173, 9.347, 19.581], [4.527, 0.595, 22.151], [10.483, 0.57, 18.061], [5.638, 9.344, 21.863], [9.51, 0.51, 19.927], [8.359, 5.846, 21.669], [6.559, 7.524, 13.58], [5.402, 1.595, 13.862], [6.586, 5.092, 13.116], [1.156, 0.942, 16.208], [10.07, 2.015, 14.15], [7.406, 10.519, 16.05], [4.276, 9.34, 18.02], [2.315, 4.797, 14.367], [0.643, 4.118, 16.444], [3.334, 2.12, 14.601], [10.466, 9.907, 14.268], [6.243, 5.447, 9.4], [6.86, 9.537, 17.904], [6.07, 4.342, 17.003], [3.203, 0.588, 16.123], [6.747, 1.973, 17.772], [5.075, 3.883, 14.49], [1.389, 8.008, 14.068], [8.415, 9.276, 12.984]]}, "run_times": ["melt and quench of 2 cells with the learned potential PET-MAD, 64 runs (162 atoms): 3,182 to 5,678 s each on 4 vCPUs (AMD EPYC, Intel Xeon).", "r²SCAN relaxation, 128 runs (162 atoms): 132 to 921 s each on 16 vCPUs (AMD EPYC, Intel Xeon).", "HSE06 single point, 4 runs (162 atoms): 503 to 770 s each on 16 vCPUs (AMD EPYC)."]}